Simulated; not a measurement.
{"formula": "Sr2Pd2Au", "space_group": "Immm", "property": "electric field gradients and quadrupole couplings", "method": {"name": "r²SCAN", "program": "our DFT code", "known_error": "These runs use's own PAW data, which differ from the ground state's."}, "notes": ["The gradients are for atoms at rest. Vzz is the tensor's principal value of largest size. A coupling is the size of eQVzz/h, for the isotope's tabulated quadrupole moment Q (Stone, IAEA, INDC(NDS)-0833, 2021).", "Spin–orbit coupling is left out, which can move the gradients at and beside Au. In our tests it moved some heavy elements' by next to nothing, and Bi's in Bi₂Se₃ by over half."], "caution": "Some of these results are doubtful; see the notes after them.", "structure": {"cell": {"a": 4.693, "b": 5.738, "c": 8.94}, "sites": [["Sr", "4i", 0, 0, 0.3009], ["Pd", "4g", 0, 0.2606, 0], ["Au", "2b", 0, 0.5, 0.5]], "relaxed_in": "r²SCAN", "starting_structure": "a calculated one from the Alexandria database"}, "values": {"sites": {"Sr": {"Vzz_1e21_V_per_m2": 3.9, "asymmetry": 0.97, "isotope": "87Sr", "quadrupole_coupling_size_MHz": 28.8, "highest_NQR_line_MHz": 4.41}, "Pd": {"Vzz_1e21_V_per_m2": 13.5, "asymmetry": 0.48, "isotope": "105Pd", "quadrupole_coupling_size_MHz": 216, "highest_NQR_line_MHz": 62.1}, "Au": {"Vzz_1e21_V_per_m2": -27.0, "asymmetry": 0.97, "isotope": "197Au", "quadrupole_coupling_size_MHz": 357, "highest_NQR_line_MHz": 204}}}, "ground_state": {"method": "r²SCAN", "program": "our DFT code", "energy_above_hull_meV_per_atom": 14, "magnetic_order": "none"}, "notes_on_the_results": {"notes": ["By Löwdin's projections in our DFT code, Au's d orbitals hold 9.70 electrons, and dxy + dx²−y² − (dxz + dyz)/2 − dz² is +0.02, with z along the axis of Vzz. These counts move charge from anions to cations, so they compare only between sites with like neighbours, and to about 0.03 electron. A positive imbalance makes Vzz more positive, but uneven p orbitals, which aren't counted, often outweigh it.", "The gradient at Pd is what is left of large parts that cancel. In our repeats of gradients over 0.3 × 10²¹ V/m² that passed our other checks, our DFT code's and VASP's sizes differed by over a quarter at 3 of 36 sites of Pd.", "The gradient at Au is less sure than the known error says. Those of linear gold(I) were 11 to 38% too small, and those of square-planar gold(III) up to 1.9 mm/s off, most of all where the measured one is near zero.", "At Sr and Pd, a coarser mesh of k-points may change the gradient by up to a quarter, or by 0.04 × 10²¹ V/m² where it is small.", "Where the asymmetry is near 1, Vzz's sign and axis say little."]}, "run_times": {"this_property": ["Our DFT code, r²SCAN single point with electric field gradients (5 atoms, 3,645 k-points): 1.9 min on 4 vCPUs (Intel Xeon).", "Our DFT code, r²SCAN single point with electric field gradients on a coarser k-mesh as a check (5 atoms, 1,568 k-points): 91 s on 4 vCPUs (Intel Xeon).", "Our DFT code, r²SCAN single point (5 atoms, 784 k-points): 17 s on 4 vCPUs (AMD EPYC).", "Together these used 15 vCPU-minutes."]}}